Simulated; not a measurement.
{"formula": "HgCdSe2", "space_group": "P-4m2", "property": "orbital make-up of the electronic states", "method": {"name": "r²SCAN+rVV10, with Löwdin's projections of the states", "program": "our DFT code", "known_error": "In our tests on 61 crystals, our DFT code and VASP agreed within 0.05 eV on a centre and 1 point on a share nine times in ten, but another choice of orbitals often changes a share by 10 to 60% of itself, and typically moves a centre by 0.1 eV, or by 0.3 for an early metal's d and 0.7 for a metal's p."}, "notes": ["Our DFT code projects the states on free atoms' orbitals, made orthogonal by Löwdin's method, and our own script averages over energy, so counts and shares are approximate.", "A shell's centre is the mean energy of the middle 80% of its filled states, over all its element's atoms, and its marks are the means around their 10% and 90% points. Its count includes its share of the bonds, so a formally empty shell has one too.", "In our tests against measurement (in arXiv:1505.05245 and arXiv:2007.11150), r²SCAN put the d states of Zn and Cd 1.6 to 3.2 eV too high.", "Energies are from the valence-band top, and states are counted down to −17 eV. A shell may have gaps between its marks, so its centre is a mean and needn't be a level. Weight in a distant band can pull a mark far out, and the centre too.", "The shares of the highest filled and the lowest empty state are means over any states that are degenerate with them. Those within 0.3 eV can differ, since a flatter band nearby can outweigh that state.", "These states are calculated without spin–orbit coupling, which would split Hg 5d and Se 4p, and could mix or swap the make-up of the band edges.", "The remaining notes are on the crystal's structure and ground state.", "With spin–orbit coupling a gap in r²SCAN+rVV10 is usually too narrow, so it needn't be nearer the real one than the gap without."], "caution": "Some of these results are doubtful; see the notes after them.", "structure": {"cell": {"a": 4.336, "c": 6.105}, "sites": [["Hg", "1a", 0, 0, 0], ["Cd", "1c", 0.5, 0.5, 0.5], ["Se", "2g", 0, 0.5, 0.2529]], "relaxed_in": "r²SCAN+rVV10", "starting_structure": "a calculated one from the Materials Project"}, "values": {"filled_shells": {"Hg 5d": {"electrons_per_atom": 10.0, "centre_eV": -6.43, "lower_mark_eV": -6.7, "upper_mark_eV": -5.3}, "Cd 4d": {"electrons_per_atom": 10.0, "centre_eV": -8.1, "lower_mark_eV": -8.3, "upper_mark_eV": -7.8}, "Se 4p": {"electrons_per_atom": 5.1, "centre_eV": -2.27, "lower_mark_eV": -5.5, "upper_mark_eV": -0.7}}, "shares_within_0.3_eV_of_the_valence_band_top_percent": {"Se 4p": 88, "Hg 5d": 7, "Cd 4d": 3, "the rest": 2}, "shares_within_0.3_eV_of_the_conduction_band_bottom_percent": {"Se 4p": 14, "Hg 5d": 1, "the rest": 85}, "shares_of_the_highest_filled_state_percent": {"Se 4p": 89, "Hg 5d": 7, "Cd 4d": 3, "the rest": 1}, "shares_of_the_lowest_empty_state_percent": {"Se 4p": 3, "the rest": 97}}, "ground_state": {"method": "r²SCAN+rVV10", "program": "our DFT code", "energy_above_hull_meV_per_atom": 17, "magnetic_order": "none"}, "notes_on_the_results": {"notes": ["At the conduction-band bottom the band is so light that few k-points lie near it, so the shares within 0.3 eV of it may be off by 10 points.", "The rest of the states lies in shells that aren't named, such as most elements' outer s, or in no orbital, as between the atoms. At the conduction-band bottom it is so large that the named shells are a poor description. Most metals' empty p shells aren't projected on, so their neighbours' counts and shares take in part of that weight.", "The remaining notes are on the crystal's structure and ground state.", "In r²SCAN+rVV10, a gap as narrow as this crystal's is often half the real one, or less."]}, "run_times": {"this_property": ["Our DFT code, r²SCAN+rVV10 single point with density of states (4 atoms, 245 k-points, 1,521-point k-mesh for the density of states): 28 s on 4 vCPUs (AMD EPYC)."]}}